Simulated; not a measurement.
{"formula": "C4H16N2O8S2Zn", "space_group": "C2/m", "property": "band gap under pressure", "method": {"name": "r²SCAN+rVV10, from cells of slightly less and more volume with the shape and atoms relaxed, at 0 K", "program": "dft", "known_error": "In our tests of r²SCAN on nine mostly stiff crystals without moments, the gap's dE/d ln V was on average 1.0 eV from the measured one and its dE/dP 7 meV per GPa, though a soft crystal's error per GPa can be many times that."}, "notes": ["Its molecules, chains or layers are only weakly bound to one another, so the modulus, and any slope per GPa, is rough.", "The remaining notes are on the crystal's structure and ground state.", "The gap in r²SCAN+rVV10 is typically 20 to 30% too narrow, by our tests."], "structure": {"cell": {"a": 17.098, "b": 9.171, "c": 8.833, "beta": 119.75}, "sites": [["N", "4i", 0.1521, 0, 0.4296], ["N", "4i", 0.3242, 0, 0.0903], ["H", "4i", 0.1037, 0, 0.3005], ["H", "4i", 0.2141, 0, 0.437], ["H", "4i", 0.26, 0, -0.0183], ["H", "4i", 0.3714, 0, 0.0509], ["H", "8j", 0.0847, 0.1351, 0.52], ["H", "8j", 0.0995, 0.3692, 0.6905], ["H", "8j", 0.1494, 0.2283, 0.4418], ["H", "8j", 0.1692, 0.2714, 0.885], ["H", "8j", 0.2044, 0.1362, 0.6472], ["H", "8j", 0.2189, 0.3649, 0.7752], ["Zn", "4g", 0, 0.2562, 0], ["C", "8j", 0.1471, 0.1352, 0.5156], ["C", "8j", 0.1653, 0.3661, 0.8076], ["O", "4i", 0.1357, 0, 0.1051], ["O", "4i", 0.1439, 0, 0.8377], ["O", "4i", 0.3343, 0, 0.5733], ["O", "4i", 0.4947, 0, 0.783], ["O", "8j", 0.0245, 0.1315, 0.8481], ["O", "8j", 0.1091, 0.3677, 0.1544], ["S", "4i", 0.0852, 0, 0.9147], ["S", "4i", 0.4035, 0, 0.757]], "relaxed_in": "r²SCAN+rVV10", "starting_structure": "a measured one from the Crystallography Open Database"}, "values": {"gap_slope_with_pressure_meV_per_GPa": 76.3, "gap_slope_with_log_volume_eV": -1.51, "least_direct_gap_slope_with_log_volume_eV": -1.66, "hydrostatic_bulk_modulus_GPa": 19.7}, "ground_state": {"method": "r²SCAN+rVV10", "program": "dft", "energy_above_hull_meV_per_atom": 139, "band_gap_eV": 5.5, "magnetic_order": "none"}, "notes_on_the_results": {"notes": ["With 2% less and more volume (steps of 0.02 in ln V), and the shape and atoms relaxed, the pressure changes by +0.43 and −0.36 GPa, which is a bulk modulus of 19.7 GPa. Each 1% of volume changes a by 0.25%, b by 0.26% and c by 0.50%, and the angles too.", "The r²SCAN+rVV10 gap changes by +34 meV when squeezed and by −27 meV when stretched, so dE/d ln V is −1.51 eV and dE/dP is 76.3 meV per GPa.", "The least direct gap changes by +34 meV when squeezed and by −32 meV when stretched, so its dE/d ln V is −1.66 eV and its dE/dP is 84.2 meV per GPa.", "The remaining notes are on the crystal's structure and ground state.", "Its volume ends 6% smaller than in the measured structure from which it began. The calculation leaves out thermal and zero-point expansion."]}, "run_times": {"this_property": ["r²SCAN+rVV10 relaxation in a fixed cell, 9 runs (66 atoms, 72 k-points): from 22 s (1 step) to 67 s (8 steps) on 16 vCPUs (AMD EPYC), summing to 7.7 min.", "r²SCAN+rVV10 single point with band energies, 3 runs (66 atoms, 16 k-points, bands at 28 k-points): 10 to 14 s each on 16 vCPUs (AMD EPYC), summing to 37 s.", "Together these used 2.2 vCPU-hours."]}}